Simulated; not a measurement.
{"film": "Pt", "face": "Pt(111)", "precursor": "Pt(CH3)2(CO)2", "co_reactants": ["chd"], "abbreviations": {"chd": "1,3-cyclohexadiene, C6H8", "C6H6": "benzene, C6H6"}, "about": "A calculated cycle of thermal atomic layer deposition (ALD), in growth on one face of the film itself, so it says nothing of nucleation on another material. Its values are calculated, and use a measurement only where they say so. The precursor and the process may never have been tried, and volatility wasn't calculated. * marks an adsorbed species, (g) a gas and (s) a solid. Formulas show which atoms are joined, and no multiple bonds.", "caveat": "In rev-vdW-DF2's tests of this slab with Cl, CO and an adatom, a finer k-mesh than the energies' moved an energy of adsorption by up to 0.02 eV (1.5%), a wider cell (where the site was the same) by 0.03 eV (1.7%), and more held layers by 0.04 eV (2.7%), where the percentages are of those energies' mean size.", "series": ["Thermal ALD on Pt(111) with chd, in which the metal's precursor changes", "Thermal ALD on Pt(111) from Pt(CH3)2(CO)2, in which the co-reactant changes", "Thermal ALD from Pt(CH3)2(CO)2 and chd, in which the film or its face changes"], "conditions": "Pt(CH3)2(CO)2 at 10 Pa for 2 s, then chd at 100 Pa for 10 s, each followed by 5 s in vacuum.", "method": {"slab": "The slab was cut from the crystal at rev-vdW-DF2's lattice (a = 3.954 Å), and is 6.8 Å thick, with its lowest 50% of atoms held.", "dft": "Plane-wave PAW DFT in our DFT code. Each adsorbed fragment and each step was calculated alone on a slab about 11 to 14 Å wide. Learned potentials proposed poses and paths, and rev-vdW-DF2 gave the structures and the adsorbates' harmonic vibrations. r²SCAN+rVV10, optB88-vdW and RPBE are single points on those. optB88-vdW is close kin to rev-vdW-DF2, so their agreement shows little. RPBE has no dispersion, and can leave a molecule unbound on those structures, which acts as a false barrier to its landing, so its kinetics means little for bulky precursors.", "network": "The steps were listed by rule: the loss of each ligand, the scissions of small fragments, chosen transfers of H and of ligands, and the ways to volatile products. A step outside that list may be faster. A metal complex or silane that any of our cycles doses is taken only in the pose in which it lands, even where a step makes it on the face. Some have a form that is lower by 0.2 to about 2 eV, so such a step can be far too slow. A larger ligand breaks down only by the one or two routes that a rough search with the learned potential PET-MAD found easiest, and takes H in one order. That choice matters: for one Ru precursor, adding other cycles' carbon fragments cut the growth 7 to 600 times, and the precursor's own deposition thousands of times.", "rates": "Harmonic transition-state theory, on the adsorbates' own modes less a saddle's lowest, with those under 50 cm⁻¹ raised to that, and ideal gases with their full entropy. There's no tunnelling, and equivalent paths count once. Diffusion and a molecule's landing in its adsorbed state are assumed to have no barrier. An atom joins or leaves a solid, with no barrier, as a bare adatom. On a flat face a lone one usually lies well above the solid, so the last ligand may leave more easily at a real step or island. A metal atom can also do so with one of the face's O, as at a kink, and in a further run with one halogen. Either can give etching, which may or may not be real. Where DFT's layers of a compound film's own elements, or of Al or Zn, gather into islands, atoms also pass straight between those and the solids, which can speed etching as well as growth, though a step's values are a lone adatom's. Other atoms first have to leave theirs.", "simulation": "Our own mean-field rate equations, with 15 sites a nm² and nothing fitted to measurements, ran from the clean face for up to 100 cycles. Residues can go on building up for thousands, so even a growth that isn't marked as still changing may later fall, or stop. By-products never return, one with a metal, Si or B but no C or H leaves no faster than its vapour pressure in that functional allows (where it isn't also a reactant, and the calculated solids and 100 Pa of O2 can make it up; RPBE's is often many powers of ten above the others', and can give false etching), and the face keeps its structure. In a cycle, residues stay on top and block the face, and a solid that their chemical potentials favour is only noted. The precursor was also run by itself, on the steps that all its cycles on this face share, and once more with its metal's carbides, nitrides, oxides and phosphides free to grow and one atomic layer of the film within reach. Any carbon of its own can also become graphite, with no barrier, in a third such run, and in no other. In those three its own O, and its N except on a nitride, are crowded as its other fragments are. No other solid has a surface of its own, so the model can miss the growth of an oxide that ends a real window. The cycles ended sooner only where they repeated exactly, or were very slow to integrate. Any others are marked as still changing if their deposit varied by over 5% plus 0.005 atoms a nm² in the last 30, unless they swing. A swing's mean can depend on the time steps. Bare foreign adatoms that are under 1e-20 a site name no solid, unless the face also holds islands of them, or bare carbon chains.", "crowding": "A fragment's binding weakens as in DFT's layers of it, or of one with the same two or more atoms other than H, and steeply beyond the densest, which a small cell can make too sharp for a large ligand. Any other, and NH3, is raised by the layer's spreading pressure times its van der Waals footprint, and if it's volatile by at most its binding. Any attraction in DFT's layers is left out, unless single atoms gather into islands. A gas with a calculated vapour pressure counts as volatile above 1e-4 Pa, a sharp switch that can itself start or stop the growth. Only this cycle's own layers lend their curves, so another cycle on this face may crowd the same fragment differently. A molecule that may lie on top of the layer takes almost no room, so one that evaporates slowly can pile up past a layer. A metal complex's saddle is raised as its reactants are, and any other by the mean of its two sides. There are no hydrogen bonds between unlike species, so NH3 and H2O are hindered too much. In 5678 of our rev-vdW-DF2 calculations of a fragment or a saddle in a layer of another, made after this rule was chosen, the mean rise was 0.52 eV, and 0.80 eV by this rule, whose mean error was 0.50 eV (77% of the rises' mean size). 40% of those layers were of O, CO, Cl or F, and 75% on pure metals. A full layer can jam, since a step's products need their whole size in it, which can give a false lack of growth. Growth can be very sensitive to those sizes: making one residue 7% smaller cut one cycle's a hundredfold, and giving fragments that differ only in H their own sizes, in place of one, moved some onsets by over 200 K, in several functionals alike. The model also assumes that H crowds only H, that bare metal atoms crowd only each other, that a co-reactant's own O, N, halogen, Si, B, Al or Zn species crowd only each other (but for O beside a halide or oxide precursor), and that all the rest crowd each other. In DFT's layers those groups do crowd each other. The assumption stands in for a real layer's defects and for reactions on top of it, so the groups' amounts can add up to more than a real face holds. One further run has a single group. Where a layer was calculated in two cells, and its lone fragment binds more strongly in the wider one than in the narrower, that gain is left out, as is any smaller repulsion."}, "checks_against_measurements": ["This model missed our pass mark against published processes (70% of each outcome right, and temperatures within 50 K, better than guessing their median and 75% in order). So did an earlier version, whose cases guided its changes. It ran at its own doses, on flat faces, and is fitted to no case, but wasn't built blind to any. Growth counted, self-limited or not, at any temperature that the paper tried, unless one foreign solid stayed favoured. The figures are rev-vdW-DF2's. Its new cases are too few for a pass. Of 6 processes that grew the metal, it grew it in 3, but all of those are just old cases with one more dose. In 6 that grew an oxide or a nitride, it grew no metal, but nothing else either. For 7 precursors, its temperatures of decomposition were a mean 219 K from the published ones (42% of the absolute temperature; +162 K with its sign), or 120 K (23%; +40 K) if their carbon can become graphite, against 85 K for guessing their median. Many of the published ones are only upper bounds, and one is disputed. On the old cases, which are no test of the changes, it grew the metal in 19 of the 24 that did (RPBE in 4, and rev-vdW-DF2 in 2 if every adsorbate crowds every other), and wrongly in 3 of the 11 that didn't. It was off by 78 K (16%; +58 K) in 18 lowest reported temperatures of growth, against 47 K for guessing, and by 267 K (50%; +255 K) in 8 of decomposition, or 126 K (24%; +37 K) with graphite, against 86 K. Temperatures outside 50 to 650 °C count as those ends, and without graphite 9 of the 15 precursors didn't decompose below 650 °C. Most of the processes that grew the metal burn the ligands of Ru, Rh or Ir, and none confirms the model's growth from a chloride, or of a silicide or an aluminide.", "The model also missed our pass mark on published processes for Co, Cu, Ni, Pt, W and four nitrides, with no silicide or aluminide among them. They were listed beforehand, but the model was then changed after runs on closely related cycles, and a few weren't calculated. In rev-vdW-DF2 it grew the metal in 13 of 15 that did (7 if every adsorbate crowds every other, and 4 in RPBE), though two of those were only a Cu precursor's own decomposition. The count stayed at 13 until more of nitrogen's steps were added, which made it 14, but that came after these results had been seen, so the gain is no test. It grew the metal in just 2 of 12 more that had been set aside as poorer tests. It grew a conducting nitride in 2 of 10 that did, and only from 450 °C. Of 28 that gave an oxide, another nitride or nothing, it wrongly grew the conductor in 11 (4 with that crowding), and nothing in 14. With O₂ or O₃ as the only co-reactant, all 12 processes of Co, Cu, Ni and W really gave oxides, but it gave the metal in 7. It was off by a mean 122 K (23% of the absolute temperature; +89 K with its sign) in 11 lowest reported temperatures of growth, most of all on the nitrides, against 79 K for guessing their median. In 11 temperatures of decomposition, many only bounds and none on Cu or Ni, it was off by 264 K (51%; +264 K), or 135 K (26%; +84 K) with graphite, against 66 K. Those figures count as 650 °C the 2 that didn't grow below that, and the 7 that didn't decompose (1 with graphite).", "Against the tabulated enthalpies of 26 whole reactions of 12 precursors (halides, carbonyls and RuO₄), for each molecule of precursor, the mean absolute error was 1.57 eV (47% of the mean size) in rev-vdW-DF2, 1.59 (47%) in r²SCAN+rVV10, 1.94 (57%) in optB88-vdW and 1.76 (52%) in RPBE. Every one was too far uphill in every method, so the methods' spread doesn't show this error. VASP repeated three of them in all but RPBE, and was a further 0.05 to 0.36 eV uphill (2% to 13% of the error). In rev-vdW-DF2, 93 differences between them of over 0.3 eV (5.1 on average) were 15% off, and 95% had the right sign. So rev-vdW-DF2 missed our pass mark (0.5 eV and 15%). For 3 that burn two precursors' ligands, the mean absolute error was 5.53 eV (8.9% of the mean size) in rev-vdW-DF2, 4.46 (7.1%) in r²SCAN+rVV10, 5.67 (9.1%) in optB88-vdW and 4.88 (7.8%) in RPBE. So rev-vdW-DF2 missed our pass mark (the same).", "Against 15 barriers of small molecules on Ru, Rh, Ir and NiAl, derived from measurements (three are those of functionals that match molecular beams, one of them RPBE), the mean absolute error was 0.41 eV (46% of the mean size) in rev-vdW-DF2, 0.50 (55%) in r²SCAN+rVV10, 0.35 (39%) in optB88-vdW and 0.16 (18%) in RPBE. On average rev-vdW-DF2 put the 7 from the gas 0.56 eV (77%) too low, the 5 splittings on the surface 0.29 eV (31%) too low and the 3 recombinations 0.28 eV (22%) too high. In rev-vdW-DF2, 29 differences between them of over 0.2 eV (0.87 on average) were 58% off, and 86% had the right sign. So rev-vdW-DF2 missed our pass mark (0.2 eV and 25%, with differences under 50% off and 85% right in sign). RPBE met it. Trends between faces are barely tested. No measured case had a halogen, a precursor or a large ligand, or was on Mo or a silicide.", "Against 9 binding energies of H, O and small molecules on Ru, Rh and Ir, derived from measurements, the mean absolute error was 0.33 eV (29% of the mean size) in rev-vdW-DF2, 0.49 (43%) in r²SCAN+rVV10, 0.33 (29%) in optB88-vdW and 0.29 (25%) in RPBE. In rev-vdW-DF2, all of them were too strong. RPBE's error is mostly that of NH₃ and two alkanes, which it binds too weakly or not at all. In rev-vdW-DF2, 7 differences between them of over 0.2 eV (0.61 on average) were 25% off, and 100% had the right sign. So rev-vdW-DF2 missed our pass mark (0.2 eV and 25%, with differences under 50% off and 85% right in sign). Trends between faces are barely tested. No measured case had a halogen, a precursor or a large ligand, or was on Mo or a compound."], "this_network": {"fragments": 75, "steps": {"with a saddle": 102, "with no saddle on their lowest proposed path": 4, "with an estimated top": 1, "left out for want of a value": 1}, "layers": 10, "left_out": ["CH3OH* → CH3* + OH*"]}, "how_steps_are_given": "Each functional's list is the reaction energy and the barrier (electronic, in eV), and log10 of the rate constant per second at 200, 300 and 400 °C. All are for the bare face, and count from reactants that lie apart, so crowding changes them. A rate is the constant times each reactant's coverage, and a landing's is for one site at its dose's pressure. The bonds and the prefactor are rev-vdW-DF2's, and the prefactor goes with the electronic barrier at 300 °C. The lists of fastest steps rank only scissions, chosen transfers and desorption, and not additions or most other reverse steps, which may be faster.", "cycle": {"simulation": "rev-vdW-DF2's at 75 °C", "outcome": "self-limited growth, with solid C favoured", "its last cycle's balance for each Pt atom, to two figures, without traces but with side reactions, which an endless supply of gas can make huge": "Pt(CH3)2(CO)2(g) + 37000 chd(g) → Pt(s) + 0.046 cyclo[CH2CH2CH2CH2CHCH](g) + 37000 C6H6(g) + 2 CO(g) + 37000 H2(g) + 1.9 CH4(g)", "route": "One closed route along that cycle's net flows, for one unit of Pt. Others run beside it, so its net reaction needn't be the balance.", "net": {"reaction": "Pt(CH3)2(CO)2(g) + chd(g) → Pt(s) + C6H6(g) + 2 CO(g) + 2 CH4(g)", "electronic energy, and free energy at 200, 300 and 400 °C with each gas at 1 bar, in eV": {"rev-vdW-DF2": [-0.97, -2.85, -3.21, -3.56], "r²SCAN+rVV10": [-0.99, -2.87, -3.23, -3.58], "optB88-vdW": [-1.03, -2.91, -3.27, -3.61], "RPBE": [-0.96, -2.84, -3.2, -3.54]}, "agreement": "The functionals agree on the sign at 300 °C, where they differ by up to 0.07 eV, or 2% of its mean size.", "by_other_methods": {"about": "Enthalpy at 298 K, partly from measurement. The gases and the solid's free atoms are in each method, in Gaussians, with rev-vdW-DF2's vibrations. The atoms condense by their elements' measured enthalpies of sublimation (CRC Handbook, 2000), and a compound forms from its elements in rev-vdW-DF2. It has no spin–orbit coupling, whose lowering of a heavy atom would put deposition further downhill. No rate or simulation uses it. Against the tabulated enthalpies of 12 reductions of gaseous halides and oxides by H₂, the mean absolute error was 0.46 eV (20% of the mean size) in ωB97M-V, 0.55 (23%) in ωB97M(2) and 0.35 (15%) in CCSD(T). So ωB97M-V missed our pass mark (0.5 eV and 15%). On the 26 reactions by which the slabs' methods were checked, the mean absolute error was 0.72 eV (21% of the mean size) in ωB97M-V, 0.85 (25%) in ωB97M(2) and 0.32 (9.4%) in CCSD(T). On the 3 that burn ligands, the mean absolute error was 1.68 eV (2.7% of the mean size) in ωB97M-V, 1.68 (2.7%) in ωB97M(2) and 0.32 (2.1%) in CCSD(T) (on the 1 that gave a value). No scored case had Rh or Ir.", "enthalpy_at_25_°C_eV": {"CCSD(T)": -1.66, "ωB97M-V": -2.06, "ωB97M(2)": -1.57}}}, "doses": [{"dose": "Pt(CH3)2(CO)2", "sum": "Pt(CH3)2(CO)2(g) → Pt(s) + 2 CO(g) + 4/3 CH4(g) + 2/3 CH*", "steps": [{"step": "Pt(CH3)2(CO)2(g) → Pt(CH3)2(CO)2*", "rev-vdW-DF2": [-2.74, 0.0, 3.7, 3.6, 3.6], "r²SCAN+rVV10": [-3.23, 0.0, 3.7, 3.6, 3.6], "optB88-vdW": [-2.74, 0.0, 3.7, 3.6, 3.6], "RPBE": [-1.11, 0.0, 3.7, 3.6, 3.6]}, {"step": "Pt(CH3)2(CO)2* → Pt(CH3)2(CO)* + CO*", "rev-vdW-DF2": [-0.3, 0.1, 12.1, 12.3, 12.5], "r²SCAN+rVV10": [-0.38, 0.07, 12.5, 12.7, 12.7], "optB88-vdW": [-0.23, 0.11, 12.0, 12.2, 12.4], "RPBE": [-0.32, 0.09, 12.3, 12.5, 12.6], "bonds_at_the_saddle": "Pt–C 2.56 Å", "log10_prefactor": 13.2}, {"step": "Pt(CH3)2(CO)* → Pt(CH3)2* + CO*", "rev-vdW-DF2": [-0.24, 0.25, 9.9, 10.4, 10.7], "r²SCAN+rVV10": [-0.27, 0.19, 10.6, 11.0, 11.2], "optB88-vdW": [-0.21, 0.23, 10.1, 10.5, 10.9], "RPBE": [-0.26, 0.27, 9.7, 10.2, 10.6], "bonds_at_the_saddle": "Pt–C 2.80 Å", "log10_prefactor": 12.6}, {"step": "Pt(CH3)2* → Pt(CH3)* + CH3*", "note": "Its lowest proposed path had no saddle. Any further barrier is the height of a pose on that path over the lowest one.", "rev-vdW-DF2": [-0.04, 0.41, 8.5, 9.1, 9.6], "r²SCAN+rVV10": [-0.14, 0.34, 9.2, 9.8, 10.2], "optB88-vdW": [-0.01, 0.45, 8.0, 8.8, 9.3], "RPBE": [0.06, 0.61, 6.4, 7.4, 8.2], "log10_prefactor": 12.8}, {"step": "Pt(CH3)* + CO* → Pt(CH3)(CO)*", "rev-vdW-DF2": [0.0, 0.34, 9.2, 9.8, 10.3], "r²SCAN+rVV10": [0.04, 0.36, 9.0, 9.7, 10.2], "optB88-vdW": [-0.04, 0.29, 9.7, 10.3, 10.7], "RPBE": [-0.02, 0.37, 8.9, 9.6, 10.1], "bonds_at_the_saddle": "Pt–C 2.62 Å", "log10_prefactor": 12.8}, {"step": "Pt(CH3)(CO)* → Pt(CO)* + CH3*", "rev-vdW-DF2": [-0.04, 0.45, 7.9, 8.7, 9.2], "r²SCAN+rVV10": [0.0, 0.42, 8.2, 8.9, 9.4], "optB88-vdW": [-0.11, 0.48, 7.6, 8.4, 9.0], "RPBE": [-0.15, 0.61, 6.2, 7.2, 8.0], "bonds_at_the_saddle": "Pt–C 2.16 Å", "log10_prefactor": 12.6}, {"step": "Pt(CO)* → Pt* + CO*", "rev-vdW-DF2": [0.27, 0.58, 6.5, 7.5, 8.3], "r²SCAN+rVV10": [0.17, 0.49, 7.4, 8.3, 9.0], "optB88-vdW": [0.33, 0.62, 6.1, 7.2, 8.0], "RPBE": [0.54, 0.84, 3.7, 5.3, 6.3], "bonds_at_the_saddle": "Pt–C 2.58 Å", "log10_prefactor": 12.7}, {"step": "CO* → CO(g)", "times": "2", "rev-vdW-DF2": [1.92, 1.92, -3.7, -0.2, 2.2], "r²SCAN+rVV10": [2.15, 2.15, -6.1, -2.2, 0.5], "optB88-vdW": [1.82, 1.82, -2.6, 0.7, 2.9], "RPBE": [1.41, 1.41, 1.8, 4.3, 6.0], "log10_prefactor": 16.7}, {"step": "CH3* → CH2* + H*", "times": "2/3", "rev-vdW-DF2": [0.09, 0.7, 5.6, 6.7, 7.5], "r²SCAN+rVV10": [-0.02, 0.63, 6.4, 7.3, 8.0], "optB88-vdW": [0.22, 0.83, 4.2, 5.6, 6.5], "RPBE": [0.28, 0.88, 3.7, 5.2, 6.2], "bonds_at_the_saddle": "C–H 1.54 Å", "log10_prefactor": 12.9}, {"step": "CH2* → CH* + H*", "times": "2/3", "rev-vdW-DF2": [-0.62, 0.18, 12.1, 12.3, 12.4], "r²SCAN+rVV10": [-0.77, 0.08, 13.0, 13.1, 13.1], "optB88-vdW": [-0.5, 0.28, 11.0, 11.3, 11.6], "RPBE": [-0.52, 0.27, 11.2, 11.5, 11.7], "bonds_at_the_saddle": "C–H 1.35 Å", "log10_prefactor": 13.9}, {"step": "CH3* + H* → CH4*", "times": "4/3", "rev-vdW-DF2": [0.12, 0.78, 4.8, 6.3, 7.3], "r²SCAN+rVV10": [0.29, 0.86, 3.9, 5.6, 6.8], "optB88-vdW": [0.03, 0.81, 4.5, 6.1, 7.2], "RPBE": [-0.21, 0.77, 4.9, 6.4, 7.5], "bonds_at_the_saddle": "C–H 1.48 Å", "log10_prefactor": 13.2}, {"step": "CH4* → CH4(g)", "times": "4/3", "rev-vdW-DF2": [0.15, 0.15, 11.4, 11.5, 11.6], "r²SCAN+rVV10": [0.21, 0.21, 10.8, 11.0, 11.1], "optB88-vdW": [0.19, 0.19, 11.0, 11.1, 11.2], "RPBE": [-0.11, 0.0, 13.0, 13.1, 13.1], "log10_prefactor": 12.9}, {"step": "Pt* → Pt(s)", "reaction_energy_eV": {"rev-vdW-DF2": -1.16, "r²SCAN+rVV10": -1.13, "optB88-vdW": -1.11, "RPBE": -1.03}}]}, {"dose": "chd", "sum": "chd(g) + 2/3 CH* → C6H6(g) + 2/3 CH4(g)", "steps": [{"step": "chd(g) → chd*", "rev-vdW-DF2": [-2.43, 0.0, 5.0, 4.9, 4.9], "r²SCAN+rVV10": [-2.92, 0.0, 5.0, 4.9, 4.9], "optB88-vdW": [-2.32, 0.0, 5.0, 4.9, 4.9], "RPBE": [-0.74, 0.0, 5.0, 4.9, 4.6]}, {"step": "chd* → cyclo[CH2CHCHCHCHCH]* + H*", "rev-vdW-DF2": [-0.36, 0.64, 7.3, 8.3, 9.0], "r²SCAN+rVV10": [-0.49, 0.6, 7.7, 8.7, 9.3], "optB88-vdW": [-0.24, 0.75, 6.2, 7.4, 8.2], "RPBE": [-0.14, 0.81, 5.5, 6.8, 7.7], "bonds_at_the_saddle": "C–H 1.53 Å", "log10_prefactor": 13.9}, {"step": "cyclo[CH2CHCHCHCHCH]* → C6H6* + H*", "rev-vdW-DF2": [-0.38, 0.7, 7.2, 8.3, 9.2], "r²SCAN+rVV10": [-0.52, 0.65, 7.7, 8.8, 9.5], "optB88-vdW": [-0.26, 0.81, 6.1, 7.4, 8.4], "RPBE": [-0.22, 0.82, 5.9, 7.3, 8.2], "bonds_at_the_saddle": "C–H 1.56 Å", "log10_prefactor": 14.5}, {"step": "C6H6* → C6H6(g)", "rev-vdW-DF2": [2.06, 2.06, -3.5, 0.2, 2.8], "r²SCAN+rVV10": [2.58, 2.58, -9.1, -4.4, -1.1], "optB88-vdW": [1.83, 1.83, -1.1, 2.2, 4.5], "RPBE": [0.23, 0.23, 13.0, 13.1, 13.1], "log10_prefactor": 18.3}, {"step": "CH* + H* → CH2*", "times": "2/3", "rev-vdW-DF2": [0.62, 0.79, 4.3, 5.8, 6.9], "r²SCAN+rVV10": [0.77, 0.85, 3.5, 5.3, 6.5], "optB88-vdW": [0.5, 0.79, 4.3, 5.9, 6.9], "RPBE": [0.52, 0.79, 4.3, 5.8, 6.9], "bonds_at_the_saddle": "C–H 1.35 Å", "log10_prefactor": 12.8}, {"step": "CH2* + H* → CH3*", "times": "2/3", "rev-vdW-DF2": [-0.09, 0.61, 6.2, 7.5, 8.3], "r²SCAN+rVV10": [0.02, 0.65, 5.7, 7.0, 8.0], "optB88-vdW": [-0.22, 0.61, 6.2, 7.5, 8.3], "RPBE": [-0.28, 0.6, 6.3, 7.5, 8.4], "bonds_at_the_saddle": "C–H 1.54 Å", "log10_prefactor": 12.8}, {"step": "CH3* + H* → CH4*", "times": "2/3", "values": "as above"}, {"step": "CH4* → CH4(g)", "times": "2/3", "values": "as above"}]}]}, "competing_reactions": {"fastest_steps_of_each_reactant_and_ligand": {"Pt(CH3)2(CO)2*": [{"step": "Pt(CH3)2(CO)2* → Pt(CH3)2(CO)* + CO*", "values": "as above"}, {"step": "Pt(CH3)2(CO)2* → Pt(CH3)(CO)2* + CH3*", "rev-vdW-DF2": [-0.27, 0.73, 5.4, 6.6, 7.5], "r²SCAN+rVV10": [-0.44, 0.62, 6.5, 7.6, 8.3], "optB88-vdW": [-0.19, 0.81, 4.5, 5.9, 6.9], "RPBE": [-0.17, 0.99, 2.6, 4.4, 5.6], "bonds_at_the_saddle": "Pt–C 2.30 Å", "log10_prefactor": 13.1}, {"step": "Pt(CH3)2(CO)2* + H* → Pt(CH3)(CO)2* + CH4*", "rev-vdW-DF2": [-0.14, 0.83, 4.7, 6.3, 7.4], "r²SCAN+rVV10": [-0.14, 0.89, 4.0, 5.7, 6.9], "optB88-vdW": [-0.16, 0.85, 4.4, 6.0, 7.2], "RPBE": [-0.38, 0.86, 4.4, 6.0, 7.1], "bonds_at_the_saddle": "Pt–C 2.30 Å, C–H 1.54 Å", "log10_prefactor": 13.6}, {"step": "Pt(CH3)2(CO)2* → Pt(CH3)2(CO)2(g)", "rev-vdW-DF2": [2.74, 2.74, -10.2, -5.3, -1.9], "r²SCAN+rVV10": [3.23, 3.23, -15.4, -9.6, -5.5], "optB88-vdW": [2.74, 2.74, -10.3, -5.3, -1.9], "RPBE": [1.11, 1.11, 7.2, 9.0, 10.3], "log10_prefactor": 18.8}], "chd*": [{"step": "chd* → cyclo[CH2CHCHCHCHCH]* + H*", "values": "as above"}, {"step": "chd* → chd(g)", "rev-vdW-DF2": [2.43, 2.43, -6.7, -2.3, 0.8], "r²SCAN+rVV10": [2.92, 2.92, -11.9, -6.6, -2.9], "optB88-vdW": [2.32, 2.32, -5.5, -1.3, 1.6], "RPBE": [0.74, 0.74, 11.3, 12.6, 13.1], "log10_prefactor": 19.1}], "CH3*": [{"step": "CH3* → CH2* + H*", "values": "as above"}, {"step": "CH3* → CH3(g)", "rev-vdW-DF2": [2.28, 2.28, -7.2, -3.2, -0.5], "r²SCAN+rVV10": [2.24, 2.24, -6.8, -2.9, -0.2], "optB88-vdW": [2.25, 2.25, -6.9, -3.0, -0.3], "RPBE": [1.75, 1.75, -1.6, 1.4, 3.5], "log10_prefactor": 16.8}], "CO*": [{"step": "CO* → CO(g)", "values": "as above"}, {"step": "CO* → C* + O*", "rev-vdW-DF2": [1.74, 3.55, -25.0, -18.5, -13.9], "r²SCAN+rVV10": [1.47, 3.54, -24.9, -18.4, -13.8], "optB88-vdW": [1.81, 3.63, -25.8, -19.2, -14.5], "RPBE": [2.13, 3.86, -28.3, -21.2, -16.2], "bonds_at_the_saddle": "C–O 1.90 Å", "log10_prefactor": 12.7}]}, "the_precursor_alone": {"about": "One dose and purge of the precursor on the clean face at 400 °C, in rev-vdW-DF2's simulation.", "gases_given_off_less_taken_up_per_nm2": {"CO(g)": 50000, "H2(g)": 35000, "C2H2(g)": 20000, "CH4(g)": 10000, "CH3(g)": 37, "C2H4(g)": 13}, "left_on_each_nm2": {"C*": 3.7, "C2*": 0.81, "CHC*": 0.075}, "one_of_its_routes": "Pt(CH3)2(CO)2(g) → Pt(s) + 1/2 C2H2(g) + 2 CO(g) + 1/2 H2(g) + CH4(g)", "steps": [{"step": "Pt(CH3)2(CO)2(g) → Pt(CH3)2(CO)2*", "values": "as above"}, {"step": "Pt(CH3)2(CO)2* → Pt(CH3)2(CO)* + CO*", "values": "as above"}, {"step": "Pt(CH3)2(CO)* → Pt(CH3)2* + CO*", "values": "as above"}, {"step": "Pt(CH3)2* → Pt(CH3)* + CH3*", "values": "as above"}, {"step": "CO* → CO(g)", "times": "2", "values": "as above"}, {"step": "CH3* → CH2* + H*", "values": "as above"}, {"step": "CH2* → CH* + H*", "values": "as above"}, {"step": "Pt(CH3)* + H* → Pt* + CH4*", "note": "Its top is the highest of several saddles.", "rev-vdW-DF2": [0.35, 0.47, 7.8, 8.8, 9.5], "r²SCAN+rVV10": [0.49, 0.62, 6.2, 7.5, 8.4], "optB88-vdW": [0.21, 0.42, 8.3, 9.2, 9.9], "RPBE": [0.16, 0.35, 9.1, 9.8, 10.4], "bonds_at_the_saddle": "Pt–C 2.13 Å, C–H 1.56 Å", "log10_prefactor": 12.9}, {"step": "CH4* → CH4(g)", "values": "as above"}, {"step": "2 CH* → C2H2*", "times": "1/2", "note": "Its lowest proposed path had no saddle. Any further barrier is the height of a pose on that path over the lowest one.", "rev-vdW-DF2": [0.65, 1.58, -3.9, -0.9, 1.2], "r²SCAN+rVV10": [0.79, 1.68, -5.0, -1.8, 0.4], "optB88-vdW": [0.61, 1.58, -3.9, -0.9, 1.2], "RPBE": [0.66, 1.61, -4.2, -1.2, 0.9], "log10_prefactor": 13.0}, {"step": "C2H2* → C2H2(g)", "times": "1/2", "rev-vdW-DF2": [2.7, 2.7, -10.9, -6.0, -2.6], "r²SCAN+rVV10": [3.07, 3.07, -14.9, -9.3, -5.4], "optB88-vdW": [2.54, 2.54, -9.2, -4.6, -1.4], "RPBE": [1.91, 1.91, -2.5, 0.9, 3.3], "log10_prefactor": 17.7}, {"step": "2 H* → H2*, with no saddle by assumption", "times": "1/2", "note": "Many starts of H2* fell apart as they relaxed on the learned potential PET-MAD, so the simulation lets it split and rejoin with no saddle, beside any path that has one. DFT didn't test that.", "reaction_energy_eV": {"rev-vdW-DF2": 0.86, "r²SCAN+rVV10": 1.13, "optB88-vdW": 0.69, "RPBE": 0.65}}, {"step": "H2* → H2(g)", "times": "1/2", "rev-vdW-DF2": [0.06, 0.06, 11.6, 11.6, 11.5], "r²SCAN+rVV10": [0.08, 0.08, 11.4, 11.4, 11.3], "optB88-vdW": [0.07, 0.07, 11.5, 11.5, 11.4], "RPBE": [-0.04, 0.0, 12.7, 12.4, 12.3], "log10_prefactor": 12.1}, {"step": "Pt* → Pt(s)", "values": "as above"}]}, "by_thermodynamics": {"about": "Each reactant's most favourable overall reaction by itself or with the film, whatever its rate, among the calculated solids and this network's gases, by rev-vdW-DF2's free energy at 300 °C.", "Pt(CH3)2(CO)2": {"reaction": "Pt(CH3)2(CO)2(g) → Pt(s) + 3/2 C(s) + CO2(g) + 3/2 CH4(g)", "electronic energy, and free energy at 200, 300 and 400 °C with each gas at 1 bar, in eV": {"rev-vdW-DF2": [-2.82, -3.36, -3.47, -3.57], "r²SCAN+rVV10": [-2.94, -3.48, -3.59, -3.69], "optB88-vdW": [-2.75, -3.29, -3.4, -3.5], "RPBE": [-2.19, -2.73, -2.84, -2.94]}, "agreement": "The functionals agree on the sign at 300 °C, where they differ by up to 0.75 eV, or 23% of its mean size."}, "chd": {"reaction": "chd(g) → 4 C(s) + 2 CH4(g)", "electronic energy, and free energy at 200, 300 and 400 °C with each gas at 1 bar, in eV": {"rev-vdW-DF2": [-2.61, -3.19, -3.29, -3.38], "r²SCAN+rVV10": [-2.76, -3.33, -3.44, -3.53], "optB88-vdW": [-2.65, -3.22, -3.32, -3.42], "RPBE": [-2.14, -2.71, -2.81, -2.91]}, "agreement": "The functionals agree on the sign at 300 °C, where they differ by up to 0.63 eV, or 20% of its mean size."}}, "decomposition_in_the_gas": {"method": "Single points in Gaussian bases in our DFT code, on PBE0-D3(BJ) structures, for the single steps that a search with the learned potential OrbMol-v2 found likeliest. Saddles have transition-state theory's rates, and bonds that break without one a ceiling, from rejoining at every collision. The rates are for 10 Pa of the vapour in 100 Pa of N2, and are forward ones alone, so less is lost where the products rejoin. Surfaces, chains and routes of several steps aren't counted, and can be far faster. Against 5 measured rates of silanes' and aluminium alkyls' eliminations at high pressure, the rates were off by a mean factor of 18.1 in ωB97M-V, 19.8 in PBE0-D3(BJ) and 86.0 in r²SCAN-D4. As free-energy barriers, in ωB97M-V, 8 differences between them of over 0.2 eV (0.68 on average) were 29% off, and 100% had the right sign. So ωB97M-V missed our pass mark (tenfold, with differences under 50% off and 85% right in sign). No transition metal's rate was checked, nor the slowing at low pressure. These rates aren't in the simulation.", "Pt(CH3)2(CO)2": {"fastest_at_400_°C": "Pt(CH3)2(CO)2 → Pt(CH3)2(CO) + CO", "log10 of a ceiling on the calculated channels' forward rate per second at 200, 300 and 400 °C": {"ωB97M-V": [2.3, 4.1, 5.1], "PBE0-D3(BJ)": [1.0, 3.3, 4.6], "r²SCAN-D4": [0.5, 3.0, 4.4], "ωB97M(2)": [1.6, 3.6, 4.8], "CCSD(T)": [2.5, 4.2, 5.2]}}, "chd": {"fastest_at_400_°C": "chd → cyclo[CH2CHCHCHCHCH] + H", "doubts": ["A molecule with a ring or a multiple bond often falls apart fastest by a shift of hydrogen, a retro-ene step or its ring's opening, which the total lacks."], "log10 of a ceiling on the calculated channels' forward rate per second at 200, 300 and 400 °C": {"ωB97M-V": [-17.9, -11.9, -7.6], "PBE0-D3(BJ)": [-15.8, -10.2, -6.2], "r²SCAN-D4": [-14.8, -9.3, -5.4], "ωB97M(2)": [-18.4, -12.3, -7.9], "CCSD(T)": [-18.5, -12.3, -8.0]}}}}, "simulated_growth": {"about": "Simulated every 25 °C. Growth is the metal's atoms a nm² in the last cycle, and counts from 0.15. It's unlimited, as in chemical vapour deposition, if it's over 30 or if a dose of the precursor by itself still deposits over a quarter as much after 200 to 1,900 s of it, on the shared steps, which lack any traps or routes that this cycle's add. That deposit may then still be changing, by tenfold or more. What one reactant deposits otherwise is named at about that share, and etching is a net loss of the metal. Such rates assume an endless supply of gas. Self-limited growth needn't be saturated, since the cycle may clear the residues that stop a reactant by itself. A window is where growth is self-limited, the metal's share of the deposit is within 9 at.% of the film's, the precursor doesn't go on depositing with its residues, and no foreign solid is named. One is named only if it's favoured at the end of every dose (in unlimited growth, of the precursor's), among the elements and the incomplete set of compounds, nearly all binary, that were calculated. The face also has to hold over one atom a nm² of each of its foreign elements, even if only in whole ligands, so a solid may be favoured within a window too. Of several, the one that gains most for each of its atoms is named, though another may be more stable. Where the cycles swing, and no solid passes that test in all of them, one that passes it in over half of them is named. Wherever growth passed those tests as self-limited, up to five cycles were also run with the precursor's dose 100 times as long, and likewise with that of any co-reactant with Al or Zn. The precursor's part of a deposit is its metal, and that co-reactant's is all the rest. Unless that part was then under 4.5 atoms a nm², or under 7.5 times the usual growth, whole runs followed with the dose 10 and 100 times as long, and one that swings gives its mean. A rise from one length to the next is steep if each usual dose's length adds over 0.15 atoms a nm², and over a quarter of the usual growth. Growth doesn't count as self-limited where that part passes 45 atoms a nm² (80 for the precursor on a metal, with a co-reactant of Si or B, or with one of Al or Zn where the precursor alone deposits under 0.15) with or after a steep rise, even if it then levels off. Where the hundredfold dose gave under 45, but over 13.5 and over 22.5 times the usual growth, a dose 1,000 times as long was run too, which counts only if its own rise is steep. All those runs start from the clean face, which a longer dose can poison sooner, so a rise can be missed. The amounts are given up to 400 °C, and not for the further runs. All four functionals put every checked deposition from a halide, a carbonyl or RuO4 too far uphill, by about half of its enthalpy's mean size, so a lack of growth, or etching, may be false even where they agree.", "doubt": "The precursor's carbon has no sink in the model's main runs, so any that stays shuts the face, and limits the growth by assumption. A lack of deposition by the precursor alone, or a window's upper end, is therefore no sign that it's stable. In the other limit, if its carbon can also become graphite with no barrier, which may be too easy, the precursor alone first goes on depositing at 125 °C in rev-vdW-DF2. Only bare C atoms and chains become graphite, so any other fragments can jam the face, and delay that by over 100 K. Growth counts as self-limited at 125 °C in rev-vdW-DF2, though it's unlimited at a lower temperature. Only thresholds tell the two apart, so it may still rise in step with the dose. At 100 °C in rev-vdW-DF2 the cycles don't settle, but swing, and their mean is given. Such swings need the model's uniform layer, and may not be real.", "rev-vdW-DF2": {"outcomes": {"50 to 75 °C": "self-limited growth, with solid C favoured", "100 °C": "unlimited growth, with solid C favoured", "125 °C": "self-limited growth, with solid C favoured", "150 °C": "unlimited growth, with solid C favoured", "175 to 200 °C": "no growth of Pt, with solid C favoured", "225 to 325 °C": "unlimited growth, with solid C favoured", "350 to 650 °C": "no growth of Pt, with solid C favoured"}, "°C": [100, 150, 200, 250, 300, 350, 400], "Pt in a cycle": [0.22, 1.3, 0, 2.2, 1.5, 0, 0], "Pt from the precursor alone, with no sink for its carbon": [0.071, 1.4, 34, 380, 2500], "Pt from the precursor alone, if its residues can form solids, and its carbon graphite, with no barrier": [0.071, 1.4, 38, 430, 3200, 17000, 66000], "atoms a nm² in a cycle with longer doses of Pt(CH3)2(CO)2": {"125 °C, where a longer dose's amounts are still changing": {"times as long": [1, 10, 100], "Pt": [4.4, 6.3, 0.36]}}, "still_changing_in_the_last_cycle": "50 to 75 and 125 to 150 °C", "earlier_cycles_that_did_grow_where_the_last_doesn't,_if_ten_or_more": {"175 °C": 40, "200 °C": 15}, "where_the_layer_swings_from_cycle_to_cycle_so_that_the_last_ones'_mean_is_given": "100 and 575 to 625 °C", "C left in broken ligands by its first dose": [10, 11, 11, 11, 9.7]}, "r²SCAN+rVV10": {"outcomes": {"50 to 75 °C": "self-limited growth, with solid C favoured", "100 °C": "no growth of Pt, with solid C favoured", "125 to 150 °C": "unlimited growth, with solid C favoured", "175 °C": "no growth of Pt, with solid C favoured", "200 to 250 °C": "unlimited growth, with solid C favoured", "275 °C": "no growth of Pt, with solid C favoured", "300 to 325 °C": "unlimited growth, with solid C favoured", "350 to 650 °C": "no growth of Pt, with solid C favoured"}, "°C": [100, 150, 200, 250, 300, 350, 400], "Pt in a cycle": [0.15, 0.91, 0.66, 4.2, 2.6, 0, 0], "Pt from the precursor alone, with no sink for its carbon": [0.077, 1.4, 6.0, 92, 670, 1900], "Pt from the precursor alone, if its residues can form solids, and its carbon graphite, with no barrier": [0.078, 1.5, 17, 190, 1600, 10000, 52000], "still_changing_in_the_last_cycle": "125 to 150, 200 and 625 °C", "earlier_cycles_that_did_grow_where_the_last_doesn't,_if_ten_or_more": {"100 °C": 38, "175 °C": 58}, "C left in broken ligands by its first dose": [7.0, 12, 11, 11, 12, 10, 9.3]}, "optB88-vdW": {"outcomes": {"50 to 100 °C": "no growth of Pt, with solid C favoured", "125 °C": "growth, with solid C favoured; the deposit rises steeply with a longer dose of Pt(CH3)2(CO)2, to several layers", "150 to 175 °C": "unlimited growth, with solid C favoured", "200 to 250 °C": "no growth of Pt, with solid C favoured", "275 °C": "unlimited growth, with solid C favoured", "300 °C": "no growth of Pt, with solid C favoured", "325 to 375 °C": "unlimited growth, with solid C favoured", "400 °C": "no growth of Pt, with solid C favoured", "425 °C": "the equations couldn't be integrated", "450 to 575 °C": "no growth of Pt, with solid C favoured", "600 to 650 °C": "unlimited growth, with solid C favoured"}, "°C": [100, 150, 200, 250, 300, 350, 400], "Pt in a cycle": [0.074, 47, 0, 0, 0, 0.49, 0], "Pt from the precursor alone, with no sink for its carbon": [0.12, 3.1, 85, 940, 5900, 22000], "Pt from the precursor alone, if its residues can form solids, and its carbon graphite, with no barrier": [0.12, 3.2, 92, 1000, 6800, 32000, 90000], "atoms a nm² in a cycle with longer doses of Pt(CH3)2(CO)2": {"125 °C, where a longer dose's amounts are still changing": {"times as long": [1, 10, 100], "Pt": [5.3, 24, 99]}}, "still_changing_in_the_last_cycle": "50 to 75 and 150 to 175 °C", "earlier_cycles_that_did_grow_where_the_last_doesn't,_if_ten_or_more": {"50 °C": 48, "75 °C": 24, "200 °C": 45, "225 °C": 13}, "C left in broken ligands by its first dose": [11, 11, 11, 11, 9.9, 6.0], "at_100_°C_where_the_cycles_give_no_growth": {"left_on_each_nm2": {"CH2C*": 5.4}, "most_limiting_step": "chd* → cyclo[CH2CHCHCHCHCH]* + H*, in the dose and purge of chd. Its barrier on the bare face is 0.75 eV. Made ten times faster both ways, it raises the growth a few cycles later from 0.074 to 1.7, the most of 18 tried that pile up no residue. Over the last 20 of 200 more cycles the mean growth is 1 with that haste, and 0.074 without."}}, "RPBE": {"outcomes": {"50 to 75 °C": "no growth of Pt, with solid C favoured", "100 to 650 °C": "unlimited growth, with solid C favoured"}, "°C": [100, 150, 200, 250, 300, 350, 400], "Pt in a cycle": [0.18, 0.31, 0.55, 0.22, 0.67, 0.82, 0.87], "Pt from the precursor alone, with no sink for its carbon": [0.14, 0.5, 1.5, 34, 100, 380, 1100], "Pt from the precursor alone, if its residues can form solids, and its carbon graphite, with no barrier": [0.14, 1.8, 22, 180, 840, 4500, 22000], "still_changing_in_the_last_cycle": "125 to 550 °C", "C left in broken ligands by its first dose": [4.7, 4.4, 3.9, 6.0, 3.0, 3.1, 3.2], "at_75_°C_where_the_cycles_give_no_growth": {"left_on_each_nm2": {"CH*": 4.7}, "most_limiting_step": "2 CH* → C2H2*, in the dose and purge of Pt(CH3)2(CO)2. Its barrier on the bare face is 1.61 eV. Made ten times faster both ways, it raises the growth a few cycles later from 0.051 to 0.16, the most of 13 tried that pile up no residue. Over the last 20 of 200 more cycles the mean growth is 0.16 with that haste, and 0.051 without."}}, "rev-vdW-DF2, if every adsorbate crowds every other": {"50 °C": "no growth of Pt, with solid C favoured", "75 °C": "unlimited growth, with solid C favoured", "100 to 150 °C": "self-limited growth, with solid C favoured", "175 °C": "growth, with solid C favoured; the deposit rises steeply with a longer dose of Pt(CH3)2(CO)2, to several layers", "200 to 225 °C": "unlimited growth, with solid C favoured", "250 to 300 °C": "no growth of Pt, with solid C favoured", "325 °C": "unlimited growth, with solid C favoured", "350 to 650 °C": "no growth of Pt, with solid C favoured"}}, "one_simulated_cycle": {"about": "Cycle 100 of rev-vdW-DF2's simulation at 75 °C, on each nm². Only the largest amounts are given.", "doses": [{"dose": "Pt(CH3)2(CO)2", "gases_given_off_less_taken_up": {"CO(g)": 3.4, "CH4(g)": 2.1, "Pt(CH3)2(CO)2(g)": -1.7, "H2(g)": 0.93, "C6H6(g)": 0.059}, "left_after_its_purge": {"CH2C*": 2.9, "CH3C*": 1.7, "CH*": 1.2, "H*": 0.36}}, {"dose": "chd", "gases_given_off_less_taken_up": {"chd(g)": -64000, "C6H6(g)": 64000, "H2(g)": 64000, "CH4(g)": 1.2, "cyclo[CH2CH2CH2CH2CHCH](g)": 0.079, "C2H4(g)": 0.05, "CO(g)": 0.044}, "left_after_its_purge": {"CH3C*": 3.0, "CH2C*": 1.5, "H*": 0.38, "C6H6*": 0.057}}]}, "simulated_window_up_to_400_°C": {"rev-vdW-DF2": "none", "r²SCAN+rVV10": "none", "optB88-vdW": "none", "RPBE": "none", "agreement": "No functional has one.", "rev-vdW-DF2, if every adsorbate crowds every other": "none", "rev-vdW-DF2, if the steps whose tops weren't found have no barrier": "none", "self-limited growth, without the window's other conditions": {"rev-vdW-DF2": "50 to 75 and 125 °C", "r²SCAN+rVV10": "50 to 75 °C", "optB88-vdW": "none", "RPBE": "none"}}}